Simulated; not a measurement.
{"formula": "V3Pt", "space_group": "Pm-3n", "property": "a calculation that gave no result", "of": {"calculation": "a slab", "settings": {"faces": 3, "most_electrons": 2100, "hybrid_electrons": 1200, "states": true, "thickness": 12, "hybrid": false}, "face": "(1 1 1)", "cut": "2 of 2"}, "method": {"name": "a slab, for the crystal as relaxed in r²SCAN", "program": "dft"}, "notes": ["The remaining notes are on the crystal's structure and ground state.", "r²SCAN can give a metal moments that are too large, or that the real one lacks, and can choose the wrong order."], "structure": {"cell": {"a": 4.794}, "sites": [["V", "6c", 0.25, 0, 0.5], ["Pt", "2a", 0, 0, 0]], "relaxed_in": "r²SCAN", "starting_structure": "a measured one from the Crystallography Open Database"}, "ground_state": {"method": "r²SCAN", "program": "dft", "energy_above_hull_meV_per_atom": 0, "magnetic_order": "antiferromagnetic"}, "notes_on_the_results": {"notes": ["The slab of (1 1 1) gave no values. A run needed more time or memory than it was given."]}, "run_times": {"this_calculation": ["The learned potential PET-OMat, first guess at the structure, which DFT may not use (8 atoms): 8 s on 4 vCPUs (Intel Xeon).", "The learned potential PET-OMat, screening and relaxations of candidate slabs, 3 runs (at most 96 atoms): from 35 s (1 face) to 76 s (8 faces) on 16 vCPUs, summing to 2.6 min.", "r²SCAN relaxation in a fixed cell, with its SCF unconverged, 4 runs (spin-polarised, cell with vacuum): from 24 min (32 atoms, 36 k-points) to 4.8 h (64 atoms, 24 k-points) on 16 vCPUs, summing to 6.8 h.", "r²SCAN relaxation in a fixed cell, 2 runs (spin-polarised, cell with vacuum): 86 min (32 atoms, 36 k-points, 5 steps) and 2.1 h (24 atoms, 64 k-points, 9 steps) on 32 vCPUs (Intel Xeon).", "r²SCAN relaxation in a fixed cell, 4 runs (spin-polarised, cell with vacuum): from 31 min (24 atoms, 48 k-points, 7 steps) to 2.8 h (48 atoms, 32 k-points, 7 steps) on 16 vCPUs, summing to 6.3 h.", "r²SCAN single point, 10 runs (spin-polarised): from 2.0 min (8 atoms, 2,016 k-points) to 2.1 h (48 atoms, 48 k-points, cell with vacuum) on 16 vCPUs (AMD EPYC), summing to 3.8 h.", "r²SCAN single point, with its SCF unconverged, 2 runs (48 atoms, 72 k-points, spin-polarised, cell with vacuum): 66 to 89 min each on 32 vCPUs (AMD EPYC).", "r²SCAN single point, out of memory (48 atoms, 72 k-points, spin-polarised, cell with vacuum): 6 s on 32 vCPUs (AMD EPYC).", "r²SCAN relaxation in a fixed cell, out of memory (64 atoms, 24 k-points, spin-polarised, cell with vacuum): 4 s on 32 vCPUs (AMD EPYC).", "Together these used 469 vCPU-hours."]}}